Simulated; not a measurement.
{"formula": "CaSiN2", "space_group": "Pbca", "property": "point defect", "of": {"defect": "S on N's site", "site": ["N", "8c", 0.1486, 0.7231, 0.0354]}, "method": {"name": "r²SCAN supercell at one k-point, searched from several starting structures in PBEsol, corrected for its size, and set against HSE06's band edges", "program": "VASP 6.6.1, with our DFT code for the band edges and the permittivity, and pydefect 0.10.1 for the correction", "known_error": "Twenty donors' levels were 0.15 eV from measured ones on average, but the seven deeper than 0.1 eV were 0.4 off and the worst 1.4; formation energies were 0.5 eV off for Schottky and Frenkel pairs, nearly all in halides, and a like calculation of neutral oxygen vacancies was 0.8 eV off."}, "notes": ["N₂ is taken as no richer than at 1000 K and 1 bar, and all else is at 0 K.", "The remaining notes are on the crystal's structure and ground state.", "A real form can lie above another if it is made at high pressure or temperature. DFT can also misrank two forms, as r²SCAN puts rutile above anatase, and hcp Co above bcc.", "The gap in r²SCAN is typically 20 to 30% too narrow, by our tests."], "caution": "Some of these results are doubtful; see the notes after them.", "structure": {"cell": {"a": 5.121, "b": 10.196, "c": 14.788}, "sites": [["Ca", "8c", 0.1521, 0.2257, 0.1875], ["Ca", "8c", 0.241, 0.509, 0.5651], ["Si", "8c", 0.1837, 0.23, 0.4373], ["Si", "8c", 0.2272, 0.5163, 0.812], ["N", "8c", 0.0949, 0.5232, 0.2156], ["N", "8c", 0.1486, 0.7231, 0.0354], ["N", "8c", 0.1953, 0.5732, 0.4091], ["N", "8c", 0.2234, 0.1799, 0.8382]], "relaxed_in": "r²SCAN", "starting_structure": "a measured one from the Crystallography Open Database"}, "values": {"host_band_gap_eV": 4.75, "stable_charges": [1, -1], "transition_levels": [{"charges": "+1/-1", "above_valence_band_eV": 3.97, "below_conduction_band_eV": 0.78}], "formation_energy_with_fermi_level_at_valence_band_top_eV": {"+1": 0.44, "-1": 8.38}, "formation_energy_with_fermi_level_in_mid_gap_eV": 2.81, "growth_for_these_energies": {"favours_the_defect": "most", "chemical_potentials_from_elements_at_0_K_eV": {"S": -3.91, "N": -2.26}, "in_equilibrium_with": ["solid Ca₂Si₅N₈ from the Materials Project", "solid CaS from the Materials Project", "solid CaSi from the Materials Project"]}}, "ground_state": {"method": "r²SCAN", "program": "our DFT code", "energy_above_hull_meV_per_atom": 14, "magnetic_order": "none"}, "notes_on_the_results": {"notes": ["Charges from +1 to −1 were calculated, in a supercell of 128 atoms whose images lie 10.2 Å apart. There, at one mean-value k-point, away from Γ, VASP relaxed 13 defect structures with PBEsol, and then, with r²SCAN, the best at each charge that the defect held. A relaxation stops, often at its first step in the second functional, once it is predicted to gain under 4 meV more in the first or 8 meV in the second, and that gain is counted. One that runs out of steps may have up to 50 meV left. The size correction (after Kumagai and Oba) uses a static permittivity of 10.9 to 17.4 by axis. Of three sites it is on the one that is lowest at a charge of +1, by 0.43 and 0.74 eV in PBEsol. Its other charges were started only there, and on another site its levels may differ. Of the four sites that N has, only three were calculated.", "Aligned by the mean electrostatic potential, HSE06's valence-band top lies 0.59 eV below r²SCAN's, and its conduction-band bottom 0.15 eV above r²SCAN's, whose gap is 4.01 eV with the supercell's settings. Unless it is said below, a deep level stays put while those edges move, so its depth changes by that edge's shift.", "The level (+1/−1) takes more than one electron at once (negative U), and there the charge 0 lies 0.13 eV higher with its electron self-trapped (and its self-interaction taken out).", "At a charge of +1, it has 2 Si at 2.17 Å and 3 Ca at 2.64 to 3.03 Å, where N had 2 Si at 1.75 Å and 3 Ca at 2.47 to 2.81 Å. At a charge of −1, it has 1 Si at 2.11 Å and 3 Ca at 2.44 to 2.75 Å, where N had 2 Si at 1.75 Å and 2 Ca at 2.47 Å (of which 1 Si is now 2.80 Å away), and lies 1.2 Å off the site, and one N atom has moved 1.1 Å away from the defect's site.", "The following capture's numbers are only for information, and aren't settled, since one of its two states is never stable. At a charge of 0 the defect can capture a hole from the valence-band top, which frees 4.10 eV. The atoms then move, by 2.1 amu^½ Å in mass-weighted distance, and give 0.54 eV to phonons, so the emission peaks at 3.56 eV. Of that relaxation, 0.24 eV is the correction for the cell's size, mostly for the ions' polarisation beyond it. The motion and its forces are only those within the cell. By the forces that set off that motion, the phonons' mean energy is 68 meV, and so the Huang–Rhys factor is 7.9. That makes the band 0.45 eV wide at half its height in the cold, and 0.48 eV at 300 K. The two states' parabolas cross 5.9 eV up, which is the classical barrier to capture without light. Any error in HSE06's gap passes into these energies. This capture is at the level (+1/0), 4.10 eV above the valence-band top and 0.65 eV below the conduction-band bottom. That isn't among the levels above, since the state at a charge of 0 misses being stable by 0.13 eV where it comes nearest. In that state the electron traps itself. It is shared by two Ca, which close from 3.46 to 3.32 Å and hold 32% and 27% of its orbital.", "With the Fermi level at the valence-band top, the formation energy is 4.54 eV at a charge of 0. By these runs that charge is never stable.", "Only the nearest neighbours are listed, so longer bonds may be left out. HSE06 often makes so wide a gap too narrow, by a few tenths of an eV or, in the widest, by over 2 eV, so levels may lie further from one edge or both than is given, and one just inside the true gap may be missed. The edges' error also passes into the formation energies of charged states, and of those with a shallow or localised carrier.", "The remaining notes are on the crystal's structure and ground state.", "The crystal lies 14 meV per atom above another structure of this formula, one from our own calculations in space group P2_12_12_1."]}, "run_times": {"this_property": ["Our DFT code, r²SCAN single point (64 atoms, 16 k-points): 15 s on 16 vCPUs (AMD EPYC).", "Our DFT code, HSE06 single point with band energies (64 atoms, 8 k-points, bands at 1 k-point): 3.4 min on 32 vCPUs (AMD EPYC).", "Our DFT code, r²SCAN single point with band energies (64 atoms, 30 k-points, bands at 4 k-points): 25 s on 16 vCPUs (AMD EPYC).", "Our DFT code, r²SCAN DFPT Γ-point phonons, permittivity and Born charges with their ground state (64 atoms, 16 k-points, further k-points of its own for the field's response): 5.7 min on 16 vCPUs (AMD EPYC).", "pydefect, finite-size charge corrections, 19 runs: 2 to 10 s each on 4 vCPUs (AMD EPYC), summing to 75 s.", "Its runs, timed or not, include those on the perfect crystal, and any on an element, but not those behind its hull of competing phases."]}}